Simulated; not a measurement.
{"formula": "Cs2TeS3", "space_group": "P2_1/c", "property": "relaxed structure and formation energy", "method": {"name": "r²SCAN+rVV10", "program": "dft"}, "notes": ["The values with spin–orbit coupling rest on a further run, with no atom moved. All the others leave it out.", "The hull is built from a list of measured and predicted phases of these elements, in the same method. Most of those were relaxed by a learned potential and then loosely by DFT, which in a few left the potential's cell as it was.", "A label such as Cs1 counts that element's sites, in the structure's order.", "The formation energy is relative to bcc Cs, trigonal Te and orthorhombic S₈.", "The relaxed crystal is itself among the listed phases, one from the Materials Project.", "The gap in r²SCAN+rVV10 is typically 20 to 30% too narrow, by our tests."], "values": {"formation_energy_eV_per_atom": -0.92, "energy_above_hull_meV_per_atom": 0, "cohesive_energy_eV_per_atom": 3.14, "band_gap_eV": 2.71, "gap_is_direct": false, "least_direct_gap_eV": 2.73, "density_g_per_cm3": 3.74, "volume_Å3_per_atom": 36.27, "magnetic_order": "none", "formation_energy_with_spin_orbit_eV_per_atom": -0.916, "band_gap_with_spin_orbit_eV": 2.68, "least_direct_gap_with_spin_orbit_eV": 2.7, "dimensions_of_bonding": 3, "is_polar": false, "nearest_neighbours_Å": {"Te–S": 2.34, "Cs–S": 3.45}, "neighbours": {"Cs1": "7 S at 3.46 to 3.77 Å", "Cs2": "8 S at 3.45 to 3.88 Å", "Cs3": "7 S at 3.45 to 3.74 Å and 2 Te at 3.89 and 3.98 Å [2 more Te at 4.35 to 4.43 Å]", "Cs4": "7 S at 3.45 to 3.81 Å, 1 Cs at 4.03 Å and 1 Te at 4.09 Å [3 more Te at 4.59 to 4.67 Å]", "Te1": "3 S (1 at 2.34 and 2 at 2.36 Å) and 2 Cs at 3.98 and 4.09 Å", "Te2": "3 S (2 at 2.35 and 1 at 2.36 Å) and 1 Cs at 3.89 Å", "S1, S2, S3, S4 and S5": "1 Te at 2.34 to 2.36 Å and 5 Cs at 3.45 to 3.88 Å", "S6": "1 Te at 2.35 Å and 4 Cs at 3.48 to 3.78 Å"}, "lowest_mixture_of_other_formulas": [{"formula": "Cs2TeS2", "space_group": "Cmc2_1", "share_of_atoms": 0.595, "formation_energy_eV_per_atom": -1.043, "structure_is_from": "OQMD"}, {"formula": "CsTeS3", "space_group": "P2_1/c", "share_of_atoms": 0.238, "formation_energy_eV_per_atom": -0.564, "structure_is_by_analogy": true}, {"formula": "Cs2S5", "space_group": "P2_12_12_1", "share_of_atoms": 0.167, "formation_energy_eV_per_atom": -0.779, "structure_is_from": "the Materials Project"}], "energy_above_that_mixture_meV_per_atom": -36}, "structure": {"cell": {"a": 9.943, "b": 12.606, "c": 16.916, "beta": 124.8}, "sites": [["Cs", "4e", 0.1132, 0.1463, 0.0907], ["Cs", "4e", 0.1783, 0.1338, 0.8546], ["Cs", "4e", 0.1952, 0.587, 0.128], ["Cs", "4e", 0.3786, 0.7255, 0.417], ["Te", "4e", 0.2128, 0.03, 0.3873], ["Te", "4e", 0.4594, 0.6137, 0.7041], ["S", "4e", -0.0014, 0.6173, 0.2507], ["S", "4e", 0.073, 0.6172, 0.8933], ["S", "4e", 0.2012, 0.6379, 0.6758], ["S", "4e", 0.2552, 0.1391, 0.5128], ["S", "4e", 0.408, 0.5108, 0.5733], ["S", "4e", 0.4606, 0.2228, 0.3232]], "relaxed_in": "r²SCAN+rVV10", "before_relaxation": {"source": "a calculated one from the Materials Project", "space_group": "P2_1/c", "cell": {"a": 10.285, "b": 13.043, "c": 17.645, "beta": 124.5}, "sites": [["Cs", "4e", 0.1193, 0.1491, 0.0988], ["Cs", "4e", 0.1684, 0.1339, 0.8486], ["Cs", "4e", 0.1969, 0.5876, 0.1233], ["Cs", "4e", 0.3776, 0.7276, 0.416], ["Te", "4e", 0.2054, 0.0358, 0.3853], ["Te", "4e", 0.4495, 0.6097, 0.6955], ["S", "4e", 0.0028, 0.618, 0.249], ["S", "4e", 0.0784, 0.6111, 0.8938], ["S", "4e", 0.198, 0.6402, 0.6664], ["S", "4e", 0.2492, 0.142, 0.5066], ["S", "4e", 0.4004, 0.51, 0.5696], ["S", "4e", 0.4632, 0.2316, 0.3249]]}}, "notes_on_the_results": {"notes": ["DFT reaches this structure both by itself and after a learned potential has taken the relaxation's first steps. No distortion of lower symmetry was looked for, except any that an order of spins or orbitals brings, so the crystal may be unstable against one.", "Another structure of this formula, in space group P2_1/c too but with its atoms arranged differently, lies 20 meV per atom above the crystal.", "No moments survive from a start with parallel spins.", "The band gap is indirect, from Γ to a point near k = (0.5, 0.17, 0). The least direct gap lies at Γ. Here k is in the reciprocal axes of the conventional cell."], "on_the_method": {"known_error": "On compounds with a large volume per atom in our tests, it missed measured formation enthalpies by 0.06 eV per atom and volumes by 1.7% on average. Its competing phases and elements may have used any of our builds. Put on one zero, their energies agreed within 0.13 meV per atom in nine of ten, but about one magnetic run in fifty ended in another state."}}, "run_times": {"relaxation_and_ground_state": ["The learned potential PET-MAD, first guess at the structure, which DFT may not use (48 atoms): 22 s on 4 vCPUs (AMD EPYC).", "r²SCAN+rVV10 single point, 3 runs (48 atoms): from 16 s (6 k-points, spin-polarised) to 26 s (8 k-points, spin-polarised) on 16 vCPUs (AMD EPYC), summing to 59 s.", "r²SCAN+rVV10 relaxation, 3 runs (48 atoms): from 23 s (4 k-points, 6 steps) to 50 s (8 k-points, 8 steps) on 16 vCPUs (AMD EPYC), summing to 1.9 min.", "r²SCAN+rVV10 single point with band energies, 2 runs (48 atoms, 8 k-points): 39 s (bands at 28 k-points) and 60 s (bands at 38 k-points) on 16 vCPUs (AMD EPYC).", "r²SCAN+rVV10+SOC single point with band energies (48 atoms, 4 k-points, bands at 14 k-points): 82 s on 16 vCPUs (AMD EPYC).", "Together these used 95 vCPU-minutes."]}}